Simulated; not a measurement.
{"formula": "Sc2BiN", "space_group": "P4/nmm", "property": "orbital make-up of the electronic states", "method": {"name": "r²SCAN, with Löwdin's projections of the states", "program": "our DFT code", "known_error": "In our tests on 61 crystals, our DFT code and VASP agreed within 0.05 eV on a centre and 1 point on a share nine times in ten, but another choice of orbitals often changes a share by 10 to 60% of itself, and typically moves a centre by 0.1 eV, or by 0.3 for an early metal's d and 0.7 for a metal's p."}, "notes": ["Our DFT code projects the states on free atoms' orbitals, made orthogonal by Löwdin's method, and our own script averages over energy, so counts and shares are approximate.", "A shell's centre is the mean energy of the middle 80% of its filled states, over all its element's atoms, and its marks are the means around their 10% and 90% points. Its count includes its share of the bonds, so a formally empty shell has one too.", "What a shell has below the lowest energy that is counted, as in the 2s bands of N, O and F, is left out, so its count can be short.", "Energies are from the Fermi level, and states are counted down to −12 eV, or −17 for Bi 6s. A shell may have gaps between its marks, so its centre is a mean and needn't be a level. Weight in a distant band can pull a mark far out, and the centre too.", "Densities of states are of both spins, and are converged to about 5%, except beside narrow peaks and in dips. Those at the Fermi level are averaged over about 0.1 eV, so beside a steep edge they take in its tail.", "The rest of the states lies in shells that aren't named, such as most elements' outer s, or in no orbital, as between the atoms. Most metals' empty p shells aren't projected on, so their neighbours' counts and shares take in part of that weight.", "The d shell of Sc is wide enough to take in part of the neighbours' states, so its weight in the filled states and at the Fermi level can be too high.", "These states are calculated without spin–orbit coupling, which would split Bi 6p."], "caution": "The crystal's structure or ground state is in some doubt; see the notes after the results.", "structure": {"origin_choice": 2, "cell": {"a": 4.248, "c": 8.611}, "sites": [["Sc", "2a", 0.75, 0.25, 0], ["Sc", "2c", 0.25, 0.25, 0.3071], ["Bi", "2c", 0.25, 0.25, 0.6756], ["N", "2c", 0.25, 0.25, 0.0686]], "relaxed_in": "r²SCAN", "starting_structure": "a calculated one from the Alexandria database"}, "values": {"filled_shells": {"Sc 3d": {"electrons_per_atom": 1.6, "centre_eV": -3.08, "lower_mark_eV": -5.8, "upper_mark_eV": -1.1}, "Bi 6s": {"electrons_per_atom": 1.7, "centre_eV": -11.12, "lower_mark_eV": -11.6, "upper_mark_eV": -9.8}, "Bi 6p": {"electrons_per_atom": 3.9, "centre_eV": -2.57, "lower_mark_eV": -4.5, "upper_mark_eV": -1.1}, "N 2p": {"electrons_per_atom": 4.2, "centre_eV": -4.02, "lower_mark_eV": -5.1, "upper_mark_eV": -2.5}}, "states_at_the_fermi_level_per_eV_per_atom": 0.096, "mean_states_per_eV_per_atom_in_ranges_from_the_fermi_level": {"−1.5 to 0 eV": 0.24, "−0.3 to 0 eV": 0.08, "0 to 0.3 eV": 0.13, "0 to 1.5 eV": 0.45}, "shares_at_the_fermi_level_percent": {"Sc 3d": 61, "Bi 6p": 28, "N 2p": 6, "Bi 6s": 1, "the rest": 4}, "states_at_the_fermi_level_per_eV_per_atom_of_its_element": {"Sc 3d": 0.12, "Bi 6s": 0.003, "Bi 6p": 0.11, "N 2p": 0.023}}, "ground_state": {"method": "r²SCAN", "program": "our DFT code", "energy_above_hull_meV_per_atom": 76, "magnetic_order": "none"}, "notes_on_the_results": {"notes": ["Within 1.5 eV of the Fermi level the density of states, per eV and atom and averaged over about 0.1 eV, is highest (0.98) at the upper end of that range. Within 1.5 eV of the Fermi level it is lowest (0.077) at −0.10 eV.", "The remaining notes are on the crystal's structure and ground state.", "The ground state's bands, in r²SCAN, touch or overlap only slightly, and that functional can close a real gap."]}, "run_times": {"this_property": ["Our DFT code, r²SCAN single point with density of states (8 atoms, 324 k-points, 2,048-point k-mesh for the density of states): 10 s on 16 vCPUs (AMD EPYC)."]}}